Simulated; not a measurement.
{"material": "amorphous SiO₂/largely crystalline HfO₂ with an oxide layer of Pb", "family": "dipole layers between amorphous silica and largely crystalline hafnia", "design": {"dopant": "Pb", "codopant": null, "share": 50}, "added_cations_1e14_per_cm2": {"Pb": 7.26}, "method": "Learned potentials made this structure. NEP89 quenched the two films, and PET-MAD relaxed them, and then, with every mass set to 25 u, melted the middle of the stack at 5000 K, held it at 3200 K for 4.5 ps, cooled it to 1400 K in 9 ps and then to 100 K, and relaxed it. r²SCAN at 500 eV (PAW, Γ point, dipole correction) then relaxed it for up to 12 steps, towards 0.12 eV/Å. Atoms tagged 0 stayed where the potentials put them, and those tagged 2 moved as one body. The undoped stacks' and crystalline oxides' values were calculated beforehand in the DFT code, with the same PAW files. A threshold shift is the vacuum step of a blank, which is the same stack with a layer of HfO₂, less this stack's.", "check_against_measurements": "This method missed its check: for six elements, differences between mean shifts were 0.32 V off, where 0.25 was allowed and predicting no change gives 0.44. That supports a large change's direction, and not its size. The other quantities are unchecked. No measured shift was compared for Pb.", "limits": "There is no silicon channel, gate metal or fixed charge, and the layer was put at the interface by hand. The potentials have no explicit long-range electrostatics. PET-MAD's energies favour large dipoles more than r²SCAN's do, so it probably exaggerates differences between layers. The slab's free faces can set its gap. The melt's height is fixed by an assumed volume for each oxide, which the added thickness mostly repeats.", "note": "This is one small glass. Its step scatters from glass to glass by 0.6 to 1.2 V, depending on the layer, so only the mean of many is a prediction. A state's shares are as the DFT code divides it among the atoms, and another division would give other shares.", "zero_of_the_shifts": "The blank only adds HfO₂ to HfO₂, which should shift nothing, yet its vacuum step lies 0.26 ± 0.05 V from that of the stack with no layer, for an unknown cause. So the zero of these shifts is unsure by about that much, and those from the blank were mostly more negative than the measured ones.", "threshold_shift_of_all_cells_V": {"mean": -0.876, "standard_error": 0.071, "cells": 128, "mean_from_the_stack_with_no_layer": -0.611}, "r2SCAN": {"vacuum_step_hafnia_less_silica_eV": -0.642, "slab_gap_eV": 3.204, "highest_filled_state_shares": {"O": 0.73, "Si": 0.0, "Hf": 0.06, "Pb": 0.22}, "lowest_empty_state_shares": {"O": 0.36, "Si": 0.01, "Hf": 0.04, "Pb": 0.6}, "threshold_shift_V": -1.357, "largest_force_left_eV_per_angstrom": 0.473, "dopants": {"Pb": {"effective_coordination_number": 3.74, "oxygen_bond_angstrom": 2.343, "share_of_its_oxygens_on_Si": 0.32, "share_of_its_oxygens_on_Hf": 0.82}}, "Si_O_Si_bridges": 41, "oxygens_on_one_Si": 14, "O_O_bonds": 0}, "HSE06_on_that_structure": {"vacuum_step_hafnia_less_silica_eV": -0.651, "slab_gap_eV": 3.836}, "structure_from_the_learned_potentials": {"cell_angstrom": [10.5, 10.5, 30.0], "elements": "O O O O Si O O Si O O O Si O O Si O O Si O O O O O O O O O O Si O Si O Si O O Si O Si O O O O Si O Si O O Si O O Si Si Si O O Si O O O O O Si Si O Si Si O Si Si Si O O O O O O O O O O O Hf Hf O Hf Hf O O O O O O O O O O O O O Hf O Hf O Hf O O O Hf O O O O Hf O O O O O Hf O Hf O Hf Hf Hf Hf Hf Hf Hf Hf O O O Hf Hf O O Hf O O O Hf O Hf O Pb O O Pb Pb Pb Pb O Pb O O Pb O Pb O", "tags": "1011110101001111001100110100100110001000100101010101011100000001010010011121111122212121112221212222221212111222111122121121111121221222222211121111111111111111", "positions_angstrom": [[1.187, 1.823, 10.211], [8.316, 8.392, 5.607], [4.68, 7.783, 11.556], [0.787, 0.091, 12.218], [0.546, 1.651, 11.727], [6.976, 3.12, 10.972], [6.318, 6.711, 5.428], [1.992, 3.66, 13.878], [1.421, 1.264, 5.682], [6.07, 9.8, 10.648], [6.534, 1.057, 6.107], [5.37, 5.598, 6.12], [5.238, 9.245, 16.424], [4.35, 5.016, 9.676], [8.747, 7.666, 10.97], [8.55, 3.944, 12.885], [9.181, 1.003, 5.748], [1.27, 0.757, 8.979], [3.281, 2.767, 14.379], [9.422, 1.816, 11.704], [0.269, 9.429, 5.883], [5.67, 9.144, 5.915], [7.356, 7.627, 11.84], [3.251, 7.413, 9.283], [2.613, 5.385, 7.723], [7.68, 9.572, 16.26], [7.86, 4.992, 8.284], [8.038, 2.604, 7.465], [3.417, 8.274, 10.633], [3.978, 0.631, 5.883], [2.709, 4.539, 6.339], [9.078, 6.322, 10.131], [4.925, 0.138, 9.814], [3.137, 3.019, 6.636], [5.168, 0.045, 8.18], [8.206, 8.943, 8.507], [0.924, 9.814, 9.748], [0.126, 0.5, 6.266], [1.202, 4.577, 5.747], [2.591, 0.856, 8.052], [1.229, 2.67, 12.779], [9.595, 8.329, 7.928], [6.825, 8.054, 6.19], [3.584, 9.806, 10.169], [2.78, 1.459, 6.551], [4.723, 1.646, 10.313], [8.992, 4.563, 5.945], [6.554, 8.807, 17.24], [10.44, 6.802, 5.954], [2.693, 4.912, 13.102], [10.389, 5.257, 6.427], [0.799, 9.247, 11.277], [3.793, 6.082, 8.564], [10.07, 8.254, 11.722], [9.407, 3.785, 10.198], [4.65, 2.726, 15.266], [3.939, 5.173, 5.451], [8.042, 10.459, 7.942], [7.034, 8.044, 7.818], [0.086, 0.824, 7.878], [4.993, 6.322, 7.52], [9.786, 8.22, 6.313], [7.77, 4.099, 6.935], [8.387, 8.949, 10.055], [9.235, 4.966, 9.154], [6.062, 8.659, 11.831], [6.305, 4.276, 6.276], [5.329, 0.082, 6.557], [8.515, 3.18, 11.451], [7.97, 1.132, 6.83], [10.423, 5.112, 8.062], [2.087, 8.278, 11.558], [4.702, 3.541, 16.673], [9.904, 3.645, 20.928], [5.82, 7.022, 24.518], [7.113, 7.017, 20.326], [4.631, 3.603, 20.8], [2.021, 2.4, 17.618], [4.284, 8.716, 19.044], [6.696, 7.201, 17.25], [8.583, 1.77, 22.755], [1.863, 8.767, 24.144], [4.449, 0.018, 23.045], [7.684, 1.177, 14.528], [9.696, 3.52, 23.044], [3.385, 3.662, 18.544], [5.861, 5.265, 22.562], [1.799, 7.009, 19.827], [2.098, 4.943, 17.587], [4.711, 5.328, 18.623], [8.262, 7.016, 24.57], [3.01, 0.018, 24.568], [3.334, 5.268, 22.756], [4.907, 1.168, 15.491], [0.569, 7.02, 24.516], [10.022, 7.082, 20.899], [5.82, 3.518, 24.519], [0.612, 8.766, 22.559], [3.011, 3.518, 24.572], [1.862, 5.268, 24.144], [8.262, 0.017, 24.568], [7.115, 8.767, 24.145], [9.551, 2.64, 15.769], [1.863, 1.766, 24.144], [2.113, 4.002, 20.105], [0.611, 5.268, 22.558], [1.573, 9.536, 18.624], [0.9, 8.818, 20.461], [4.673, 6.926, 20.978], [3.333, 1.769, 22.755], [8.585, 8.767, 22.755], [8.582, 5.269, 22.754], [5.935, 5.292, 20.384], [4.261, 1.742, 19.026], [7.11, 3.616, 20.838], [5.929, 9.34, 13.277], [8.261, 3.519, 24.572], [5.861, 1.76, 22.562], [5.893, 5.368, 16.818], [0.61, 1.759, 22.56], [0.603, 3.616, 17.08], [2.368, 10.15, 20.941], [7.113, 1.766, 24.146], [6.195, 10.321, 14.97], [5.759, 8.532, 20.429], [0.704, 5.373, 20.384], [8.553, 3.5, 19.403], [7.951, 3.267, 14.646], [4.448, 3.519, 23.048], [3.322, 10.399, 19.264], [3.011, 7.018, 24.569], [5.861, 8.766, 22.562], [7.439, 1.692, 19.267], [9.699, 0.019, 23.043], [7.114, 5.268, 24.146], [3.333, 8.768, 22.755], [0.57, 3.52, 24.514], [4.448, 7.02, 23.045], [5.821, 0.019, 24.518], [0.57, 0.018, 24.516], [5.837, 3.258, 14.237], [5.803, 1.955, 20.444], [4.706, 6.066, 15.44], [9.699, 7.019, 23.043], [9.912, 2.338, 18.41], [1.035, 1.882, 20.293], [5.047, 0.023, 20.841], [9.914, 10.266, 20.733], [9.656, 0.495, 15.307], [8.64, 6.925, 18.696], [2.862, 7.175, 17.884], [8.968, 0.168, 18.663], [1.113, 4.102, 15.128], [5.611, 3.242, 9.013], [7.307, 4.952, 18.67], [6.865, 9.292, 18.772], [4.81, 3.592, 12.126], [7.495, 4.668, 15.895], [3.108, 6.776, 14.237], [10.093, 4.918, 18.662]]}, "structure_after_r2SCAN": {"cell_angstrom": [10.5, 10.5, 30.0], "elements": "O O O O Si O O Si O O O Si O O Si O O Si O O O O O O O O O O Si O Si O Si O O Si O Si O O O O Si O Si O O Si O O Si Si Si O O Si O O O O O Si Si O Si Si O Si Si Si O O O O O O O O O O O Hf Hf O Hf Hf O O O O O O O O O O O O O Hf O Hf O Hf O O O Hf O O O O Hf O O O O O Hf O Hf O Hf Hf Hf Hf Hf Hf Hf Hf O O O Hf Hf O O Hf O O O Hf O Hf O Pb O O Pb Pb Pb Pb O Pb O O Pb O Pb O", "tags": "1011110101001111001100110100100110001000100101010101011100000001010010011121111122212121112221212222221212111222111122121121111121221222222211121111111111111111", "positions_angstrom": [[1.178, 1.825, 10.185], [8.316, 8.392, 5.607], [4.633, 7.653, 11.435], [0.799, 0.093, 12.225], [0.54, 1.648, 11.688], [7.006, 3.006, 10.728], [6.318, 6.711, 5.428], [2.179, 3.564, 13.681], [1.421, 1.264, 5.682], [6.054, 9.693, 10.588], [6.534, 1.057, 6.107], [5.37, 5.598, 6.12], [5.2, 8.698, 16.234], [4.341, 5.075, 9.71], [8.768, 7.635, 10.946], [8.38, 3.856, 12.724], [9.181, 1.003, 5.748], [1.27, 0.757, 8.979], [3.44, 2.514, 13.904], [9.406, 1.758, 11.67], [0.269, 9.429, 5.883], [5.67, 9.144, 5.915], [7.322, 7.465, 11.695], [3.195, 7.438, 9.192], [2.613, 5.385, 7.723], [7.657, 8.749, 15.958], [7.86, 4.992, 8.284], [8.038, 2.604, 7.465], [3.366, 8.238, 10.572], [3.978, 0.631, 5.883], [2.709, 4.539, 6.339], [9.15, 6.305, 10.125], [4.91, 0.109, 9.812], [3.137, 3.019, 6.636], [5.168, 0.045, 8.18], [8.206, 8.943, 8.507], [0.91, 9.817, 9.752], [0.126, 0.5, 6.266], [1.202, 4.577, 5.747], [2.591, 0.856, 8.052], [1.195, 2.746, 12.647], [9.595, 8.329, 7.928], [6.825, 8.054, 6.19], [3.569, 9.779, 10.176], [2.78, 1.459, 6.551], [4.713, 1.589, 10.33], [8.992, 4.563, 5.945], [6.517, 8.046, 16.917], [10.44, 6.802, 5.954], [2.868, 4.853, 12.971], [10.389, 5.257, 6.427], [0.79, 9.244, 11.276], [3.793, 6.082, 8.564], [10.039, 8.281, 11.744], [9.465, 3.753, 10.149], [4.661, 2.133, 14.885], [3.939, 5.173, 5.451], [8.042, 10.459, 7.942], [7.034, 8.044, 7.818], [0.086, 0.824, 7.878], [4.993, 6.322, 7.52], [9.786, 8.22, 6.313], [7.77, 4.099, 6.935], [8.401, 8.929, 10.053], [9.235, 4.966, 9.154], [6.032, 8.492, 11.685], [6.305, 4.276, 6.276], [5.329, 0.082, 6.557], [8.49, 3.096, 11.289], [7.97, 1.132, 6.83], [10.423, 5.112, 8.062], [2.056, 8.24, 11.525], [4.663, 2.909, 16.314], [9.934, 2.678, 20.381], [5.879, 6.076, 24.026], [7.205, 6.108, 19.925], [4.694, 2.685, 20.251], [2.071, 1.739, 17.182], [4.37, 7.774, 18.615], [6.508, 6.44, 16.904], [8.641, 0.824, 22.263], [1.921, 7.821, 23.652], [4.508, -0.927, 22.553], [7.821, 0.64, 14.633], [9.755, 2.574, 22.553], [3.444, 2.786, 18.343], [5.92, 4.319, 22.07], [2.017, 6.153, 19.586], [1.97, 4.203, 17.857], [4.721, 4.5, 18.236], [8.321, 6.07, 24.078], [3.069, -0.928, 24.076], [3.392, 4.323, 22.264], [4.738, 0.57, 15.138], [0.628, 6.074, 24.024], [10.1, 6.11, 20.35], [5.879, 2.572, 24.028], [0.671, 7.82, 22.067], [3.069, 2.572, 24.08], [1.921, 4.322, 23.652], [8.32, -0.928, 24.076], [7.173, 7.821, 23.653], [10.028, 2.228, 14.954], [1.922, 0.82, 23.652], [2.163, 2.848, 19.962], [0.67, 4.323, 22.066], [1.691, 8.547, 18.154], [0.964, 7.9, 20.017], [4.747, 5.99, 20.506], [3.392, 0.824, 22.264], [8.643, 7.822, 22.263], [8.641, 4.323, 22.262], [6.008, 4.392, 19.936], [4.309, 0.822, 18.554], [7.16, 2.665, 20.342], [5.923, 9.033, 13.18], [8.32, 2.574, 24.08], [5.919, 0.814, 22.07], [5.982, 4.563, 16.455], [0.669, 0.813, 22.068], [0.656, 2.978, 16.685], [2.393, 9.315, 20.466], [7.172, 0.82, 23.654], [6.244, 9.863, 14.883], [5.837, 7.604, 20.009], [0.886, 4.423, 19.81], [8.574, 2.608, 18.866], [8.131, 2.699, 14.331], [4.506, 2.573, 22.556], [3.409, 9.468, 18.807], [3.069, 6.072, 24.078], [5.92, 7.82, 22.07], [7.482, 0.761, 18.755], [9.758, -0.927, 22.551], [7.172, 4.322, 23.654], [3.392, 7.822, 22.263], [0.629, 2.574, 24.022], [4.507, 6.074, 22.553], [5.879, -0.927, 24.026], [0.628, -0.928, 24.024], [6.002, 2.594, 14.037], [5.88, 1.015, 19.957], [5.107, 5.298, 14.761], [9.758, 6.073, 22.551], [9.765, 1.556, 17.541], [0.959, 0.904, 19.802], [5.08, -0.905, 20.363], [9.915, 9.278, 20.272], [9.941, 0.034, 15.084], [8.724, 6.094, 18.315], [2.941, 6.281, 17.579], [8.99, -0.778, 18.164], [1.514, 3.969, 15.082], [5.461, 3.2, 9.041], [7.288, 4.101, 18.246], [6.962, 8.457, 18.45], [5.232, 4.078, 12.43], [7.707, 3.89, 15.753], [3.517, 6.59, 14.188], [10.03, 4.085, 18.223]]}, "run_times": ["melt and quench of 2 cells with the learned potential PET-MAD, 64 runs (160 atoms): 1,930 to 5,071 s each on 4 vCPUs (AMD EPYC, Intel Xeon).", "r²SCAN relaxation, 128 runs (160 atoms): 90 to 915 s each on 16 vCPUs (AMD EPYC, Intel Xeon).", "HSE06 single point, 4 runs (160 atoms): 415 to 471 s each on 16 vCPUs (AMD EPYC)."]}